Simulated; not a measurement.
{"formula": "SrPd6Pt6", "space_group": "Immm", "property": "plasma frequency and Fermi velocity", "method": {"name": "r²SCAN", "program": "The DFT code and BoltzTraP2 26.3.1", "known_error": "In our tests on 28 metals, its plasma frequencies missed the measured ones by 13% in the median and were mostly too high, most of all in the magnets Fe and FeSn, at 1.7 and 2.6 times the measured."}, "notes": ["BoltzTraP2 interpolated the bands from 2823 irreducible k-points. The sums over the Fermi surface are at 300 K, without spin–orbit coupling. The plasma frequency is Drude's, unscreened. All electrons are taken to have one mean free path λ, which isn't calculated. Correlations that make electrons heavier are left out."], "structure": {"cell": {"a": 5.31, "b": 9.043, "c": 9.118}, "sites": [["Sr", "2a", 0, 0, 0], ["Pd", "4g", 0, 0.3503, 0], ["Pd", "4i", 0, 0, 0.3502], ["Pd", "4j", 0.5, 0, 0.2064], ["Pt", "4h", 0, 0.2687, 0.5], ["Pt", "8k", 0.25, 0.25, 0.25]], "relaxed_in": "r²SCAN", "starting_structure": "a calculated one from the Alexandria database"}, "values": {"plasma_frequency_eV": 3.64, "rms_fermi_velocity_1e5_m_per_s": 2.73, "resistivity_times_mean_free_path_1e-16_ohm_m2": 11.5, "lowest_plasma_frequency_eV": 3.27, "highest_plasma_frequency_eV": 4.11, "resistivity_times_mean_free_path_along_best_axis_1e-16_ohm_m2": 9.81, "resistivity_times_mean_free_path_along_worst_axis_1e-16_ohm_m2": 13.2}, "ground_state": {"method": "r²SCAN", "program": "dft", "energy_above_hull_meV_per_atom": 43, "magnetic_order": "none"}, "notes_on_the_results": {"notes": ["The plasma frequency is 4.11 eV along a, 3.48 along c and 3.27 along b, with a root mean square of 3.64. On their own k-mesh, these sums have 1.14 states per eV and atom at the Fermi level.", "The resistivity times λ is 9.81 × 10⁻¹⁶ Ω m² along a, 11.9 along b and 13.2 along c, with a harmonic mean of 11.5."]}, "run_times": {"this_property": ["r²SCAN single point with band energies, 13 runs (13 atoms, 256 k-points): from 12 s (bands at 72 k-points) to 50 s (bands at 407 k-points) on 16 vCPUs, summing to 6.9 min.", "BoltzTraP2, band interpolation and Boltzmann transport, 5 runs (13 atoms): from 4 s (12 bands, 72 irreducible k-points) to 62 s (12 bands, 2,823 irreducible k-points) on 4 vCPUs (AMD EPYC), summing to 91 s.", "Together these used 1.9 vCPU-hours."]}}